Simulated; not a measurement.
{"formula": "HfCrSi", "space_group": "Pnma", "property": "orbital make-up of the electronic states", "method": {"name": "r²SCAN, with Löwdin's projections of the states", "program": "our DFT code", "known_error": "In our tests on 61 crystals, our DFT code and VASP agreed within 0.05 eV on a centre and 1 point on a share nine times in ten, but another choice of orbitals often changes a share by 10 to 60% of itself, and typically moves a centre by 0.1 eV, or by 0.3 for an early metal's d and 0.7 for a metal's p."}, "notes": ["Our DFT code projects the states on free atoms' orbitals, made orthogonal by Löwdin's method, and our own script averages over energy, so counts and shares are approximate.", "A shell's centre is the mean energy of the middle 80% of its filled states, over all its element's atoms, and its marks are the means around their 10% and 90% points. Its count includes its share of the bonds, so a formally empty shell has one too.", "Energies are from the Fermi level, and states are counted down to −17 eV. A shell may have gaps between its marks, so its centre is a mean and needn't be a level. Weight in a distant band can pull a mark far out, and the centre too.", "Densities of states are of both spins, and are converged to about 5%, except beside narrow peaks and in dips. Those at the Fermi level are averaged over about 0.1 eV, so beside a steep edge they take in its tail.", "The rest of the states lies in shells that aren't named, such as most elements' outer s, or in no orbital, as between the atoms. Most metals' empty p shells aren't projected on, so their neighbours' counts and shares take in part of that weight.", "These states are calculated without spin–orbit coupling, which would split Hf 5d.", "The remaining notes are on the crystal's structure and ground state.", "r²SCAN puts the magnetic metals Cr, Fe and Co too low in energy beside many of their compounds, so one that has been made can seem unstable, most of all where that element is among its competing phases.", "r²SCAN can give a metal moments that are too large, or that the real one lacks, and can choose the wrong order.", "r²SCAN's large moments on Cr made several metals' volumes over 5% too large in our tests."], "caution": "The crystal's structure or ground state is in some doubt; see the notes after the results.", "structure": {"cell": {"a": 6.634, "b": 3.645, "c": 7.854}, "sites": [["Hf", "4c", 0.034, 0.25, 0.1701], ["Cr", "4c", 0.1316, 0.25, 0.5587], ["Si", "4c", 0.2624, 0.25, 0.8638]], "relaxed_in": "r²SCAN", "starting_structure": "a calculated one from the Materials Project"}, "values": {"filled_shells": {"Hf 5d": {"electrons_per_atom": 3.2, "centre_eV": -2.3, "lower_mark_eV": -6.4, "upper_mark_eV": -0.4}, "Cr 3d": {"electrons_per_atom": 5.1, "centre_eV": -1.98, "lower_mark_eV": -4.1, "upper_mark_eV": -0.6}, "Si 3p": {"electrons_per_atom": 3.1, "centre_eV": -3.27, "lower_mark_eV": -5.3, "upper_mark_eV": -1.3}}, "states_at_the_fermi_level_per_eV_per_atom": 0.53, "mean_states_per_eV_per_atom_in_ranges_from_the_fermi_level": {"−1.5 to 0 eV": 0.83, "−0.3 to 0 eV": 0.55, "0 to 0.3 eV": 0.46, "0 to 1.5 eV": 0.64}, "shares_at_the_fermi_level_percent": {"Cr 3d": 43, "Hf 5d": 39, "Si 3p": 10, "the rest": 7}, "states_at_the_fermi_level_per_eV_per_atom_of_its_element": {"Hf 5d": 0.62, "Cr 3d": 0.68, "Si 3p": 0.16}}, "ground_state": {"method": "r²SCAN", "program": "our DFT code", "energy_above_hull_meV_per_atom": 11, "magnetic_order": "antiferromagnetic"}, "notes_on_the_results": {"notes": ["Within 1.5 eV of the Fermi level the density of states, per eV and atom and averaged over about 0.1 eV, is highest (1.49) at −1.40 eV. It stays above half of that from −2.12 to −1.12 eV. Within 1.5 eV of the Fermi level it is lowest (0.33) at +0.35 eV.", "The remaining notes are on the crystal's structure and ground state.", "The crystal lies 11 meV per atom above another structure of this formula, one built by analogy with a form of HfVSi, in space group P4/nmm."]}, "run_times": {"this_property": ["Our DFT code, r²SCAN single point with density of states (12 atoms, 300 k-points, 1,620-point k-mesh for the density of states, spin-polarised): 2.6 min on 16 vCPUs (AMD EPYC)."]}}